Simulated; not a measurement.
{"formula": "Ca2MnN2", "space_group": "C2/m", "property": "altermagnetism and spin splitting", "method": {"name": "r²SCAN", "program": "dft", "known_error": "Its classing of a given order agreed with a second analysis for all 137 antiferromagnets in our tests, so it is as sure as the calculated order and structure."}, "notes": ["The remaining notes are on the crystal's structure and ground state.", "r²SCAN can choose the wrong magnetic order, or give one to a crystal that really has none."], "caution": "The crystal's structure or ground state is in some doubt; see the notes after the results.", "structure": {"cell": {"a": 10.866, "b": 4.992, "c": 6.555, "beta": 118.79}, "sites": [["Ca", "4i", 0.0263, 0, 0.2628], ["Ca", "4i", 0.3229, 0, 0.8875], ["Mn", "4i", 0.3697, 0, 0.3725], ["N", "4i", 0.1918, 0, 0.1323], ["N", "4i", 0.4871, 0, 0.7049]], "relaxed_in": "r²SCAN", "starting_structure": "a calculated one from the Materials Project"}, "values": {"is_altermagnet": false, "largest_spin_moment_within_a_sphere_μB": 2.07}, "ground_state": {"method": "r²SCAN", "program": "dft", "energy_above_hull_meV_per_atom": 25, "magnetic_order": "antiferromagnetic"}, "notes_on_the_results": {"notes": ["In the calculated order, spins are opposed in all of the Mn–Mn pairs at 2.50 Å. The real crystal's pattern can be another.", "It isn't an altermagnet, since a translation takes one spin's atoms to the other's, which makes the two spins' bands the same at every k-point. None of the orders that were searched is one.", "The remaining notes are on the crystal's structure and ground state.", "Without a U, the gap in r²SCAN of a compound with moments on an open d shell can be several times too narrow."]}}